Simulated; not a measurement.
{"formula": "CeO2", "space_group": "Fm-3m", "property": "the elastic constants, and the bulk, shear and Young's moduli", "method": {"name": "small strains, starting from the crystal as relaxed in vdW-DF-cx", "program": "VASP 6.6.1", "run_in": "vdW-DF-cx", "as_run": ["VASP strained the relaxed crystal, in vdW-DF-cx."], "in_general": "The cell is strained slightly along each independent direction, its atoms are relaxed, and the elastic constants are read from the stresses, in the ground state's own method and magnetic order. The moduli are Hill's means for a dense polycrystal at 0 K. They say how a perfect crystal gives at first, and nothing of when it yields or breaks. Our DFT code, VASP or ABINIT gives the forces and stresses, and our own scripts fit the constants to them. Outside our DFT code they also relax the atoms, and they correct VASP's stress for its cutoff."}, "notes": ["VASP strained the relaxed crystal, in vdW-DF-cx."], "structure": {"cell": {"a": 5.419}, "sites": [["Ce", "4a", 0, 0, 0], ["O", "8c", 0.25, 0.25, 0.25]], "relaxed_in": "vdW-DF-cx", "starting_structure": "a measured one from the Crystallography Open Database"}, "values": {"bulk_modulus_in_GPa": 187, "shear_modulus_in_GPa": 78, "Young's_modulus_in_GPa": 205}, "notes_on_the_results": {"notes": ["Elastic constants in GPa (atoms relaxed under strains of about 1%): C₁₁ = 348, C₁₂ = 107, C₄₄ = 57.8.", "A polycrystal, by Hill's mean: bulk modulus 187 GPa, shear modulus 77.9 GPa, Young's modulus 205 GPa, Poisson's ratio 0.32."]}, "run_times": {"this_calculation": ["The learned potential PET-OMat, finite-difference Hessian to precondition DFT's relaxation, 2 runs (3 atoms): 8 to 9 s each on 4 vCPUs (AMD EPYC).", "VASP, vdW-DF-cx relaxation in a fixed cell for the elastic constants, 2 runs (3 atoms, 432 k-points, 2 steps): 35 to 46 s each on 16 vCPUs.", "Together these used 23 vCPU-minutes."]}}